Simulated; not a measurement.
{"material": "amorphous SiO₂/largely crystalline HfO₂ with an oxide layer of 50% Mg and 50% Rb", "family": "dipole layers between amorphous silica and largely crystalline hafnia", "design": {"dopant": "Rb", "codopant": "Mg", "share": 50}, "added_cations_1e14_per_cm2": {"Mg": 3.63, "Rb": 3.63}, "method": "Learned potentials made this structure. NEP89 quenched the two films, and PET-MAD relaxed them, and then, with every mass set to 25 u, melted the middle of the stack at 5000 K, held it at 3200 K for 4.5 ps, cooled it to 1400 K in 9 ps and then to 100 K, and relaxed it. r²SCAN at 500 eV (PAW, Γ point, dipole correction) then relaxed it for up to 12 steps, towards 0.12 eV/Å. Atoms tagged 0 stayed where the potentials put them, and those tagged 2 moved as one body. The undoped stacks' and crystalline oxides' values were calculated beforehand in the DFT code, with the same PAW files. A threshold shift is the vacuum step of a blank, which is the same stack with a layer of HfO₂, less this stack's.", "check_against_measurements": "This method missed its check: for six elements, differences between mean shifts were 0.32 V off, where 0.25 was allowed and predicting no change gives 0.44. That supports a large change's direction, and not its size. The other quantities are unchecked. No measured shift was compared for Rb.", "limits": "There is no silicon channel, gate metal or fixed charge, and the layer was put at the interface by hand. The potentials have no explicit long-range electrostatics. PET-MAD's energies favour large dipoles more than r²SCAN's do, so it probably exaggerates differences between layers. The slab's free faces can set its gap. The melt's height is fixed by an assumed volume for each oxide, which the added thickness mostly repeats.", "note": "This is one small glass. Its step scatters from glass to glass by 0.6 to 1.2 V, depending on the layer, so only the mean of many is a prediction. A state's shares are as the DFT code divides it among the atoms, and another division would give other shares.", "zero_of_the_shifts": "The blank only adds HfO₂ to HfO₂, which should shift nothing, yet its vacuum step lies 0.26 ± 0.05 V from that of the stack with no layer, for an unknown cause. So the zero of these shifts is unsure by about that much, and those from the blank were mostly more negative than the measured ones.", "threshold_shift_of_all_cells_V": {"mean": -1.329, "standard_error": 0.092, "cells": 126, "mean_from_the_stack_with_no_layer": -1.071}, "r2SCAN": {"vacuum_step_hafnia_less_silica_eV": -0.018, "slab_gap_eV": 3.442, "highest_filled_state_shares": {"O": 0.95, "Si": 0.0, "Hf": 0.05, "Rb": 0.0, "Mg": 0.0}, "lowest_empty_state_shares": {"O": 0.59, "Si": 0.19, "Hf": 0.01, "Rb": 0.03, "Mg": 0.18}, "threshold_shift_V": -1.657, "largest_force_left_eV_per_angstrom": 0.093, "dopants": {"Mg": {"effective_coordination_number": 4.25, "oxygen_bond_angstrom": 2.057, "share_of_its_oxygens_on_Si": 0.62, "share_of_its_oxygens_on_Hf": 0.46}, "Rb": {"effective_coordination_number": 5.77, "oxygen_bond_angstrom": 2.846, "share_of_its_oxygens_on_Si": 0.5, "share_of_its_oxygens_on_Hf": 0.55}}, "Si_O_Si_bridges": 44, "oxygens_on_one_Si": 8, "O_O_bonds": 0}, "structure_from_the_learned_potentials": {"cell_angstrom": [10.5, 10.5, 29.0], "elements": "O O O Si O O O Si Si Si O O O O Si O O O O O O O O O O Si Si O O O Si Si O Si O O Si O O O Si Si Si O Si O O Si O O O O O O O O Si O Si O O Si Si O Si O Si Si O Si O O O Hf O O Hf O O Hf O O O Hf O O Hf Hf Hf O O Hf Hf O O O Hf Hf O O O O O O O Hf O Hf Hf Hf O O O O O O O Hf O O Hf O O Hf O Hf O O O Hf Hf O Hf O O O O O O O O Hf Hf O O Rb Rb O O Mg O O Mg Rb Rb Mg O Mg", "tags": "10011101101011011000001010011010111000100000101001110010001011000011011122122111111212222111221121222212211112121222111122112111111121211222212111111111111111", "positions_angstrom": [[7.988, 10.452, 16.953], [8.244, 7.063, 5.266], [1.873, 1.411, 7.086], [3.536, 4.06, 12.368], [2.975, 5.594, 12.59], [2.387, 6.285, 10.247], [1.326, 9.439, 7.355], [7.014, 6.098, 11.125], [9.927, 2.781, 9.666], [7.905, 9.722, 8.562], [8.556, 2.268, 10.378], [9.821, 8.393, 6.544], [6.482, 9.202, 12.472], [10.413, 1.3, 12.652], [4.308, 3.884, 6.475], [8.626, 8.456, 15.024], [5.991, 2.67, 10.052], [9.495, 9.501, 8.891], [7.973, 9.884, 5.351], [5.726, 4.216, 5.751], [7.394, 2.097, 5.619], [3.8, 10.243, 7.58], [2.227, 3.001, 12.629], [7.485, 3.846, 7.668], [7.54, 5.898, 9.566], [7.238, 3.66, 6.055], [0.405, 1.994, 6.835], [0.745, 2.454, 10.555], [7.634, 6.705, 12.466], [1.698, 5.361, 7.822], [3.036, 9.682, 11.138], [2.68, 9.256, 8.202], [3.869, 3.906, 10.756], [7.896, 9.864, 15.465], [7.082, 4.435, 11.558], [7.784, 0.582, 7.681], [1.443, 4.853, 6.291], [3.001, 4.612, 5.78], [4.738, 3.839, 13.396], [8.394, 4.509, 5.276], [8.338, 4.94, 8.526], [3.43, 1.327, 7.475], [1.965, 6.646, 8.761], [0.536, 7.417, 8.818], [5.972, 8.889, 10.977], [4.382, 4.26, 8.079], [9.564, 4.34, 9.452], [0.031, 8.687, 7.947], [7.431, 8.528, 7.523], [2.313, 0.485, 11.856], [2.262, 9.635, 9.722], [4.627, 9.82, 10.8], [0.649, 3.451, 6.198], [0.347, 5.81, 5.488], [7.061, 9.562, 9.925], [4.195, 2.248, 6.388], [9.213, 5.822, 5.803], [9.158, 5.789, 7.43], [7.22, 2.874, 11.102], [9.852, 1.128, 5.955], [2.954, 8.293, 11.959], [1.342, 1.813, 11.94], [8.248, 0.815, 6.127], [3.086, 7.684, 8.142], [8.273, 8.459, 6.108], [10.147, 2.132, 8.23], [2.184, 6.813, 11.789], [4.537, 3.252, 9.442], [3.798, 1.894, 8.947], [9.038, 1.707, 13.474], [0.726, 7.028, 12.275], [5.822, 7.254, 10.783], [9.179, 1.065, 21.458], [5.256, 9.902, 22.159], [6.812, 2.976, 15.851], [3.982, 2.759, 23.356], [5.455, 6.222, 21.846], [5.172, 9.642, 19.922], [9.5, 7.957, 21.02], [3.729, 4.251, 19.296], [8.155, 5.315, 15.337], [9.391, 2.893, 14.398], [7.768, 2.447, 18.568], [2.875, 7.784, 23.102], [9.902, 5.822, 19.749], [1.087, 4.435, 21.663], [5.349, 2.689, 21.816], [7.809, 1.022, 22.994], [0.418, 6.431, 21.646], [0.378, 6.243, 16.01], [10.495, 10.123, 19.488], [6.238, 9.513, 18.223], [2.635, 4.438, 22.965], [3.436, 9.739, 23.551], [8.94, 3.86, 21.223], [7.167, 6.955, 20.792], [0.017, 2.633, 21.923], [1.158, 2.634, 18.135], [6.054, 8.17, 22.648], [6.904, 6.01, 23.343], [3.841, 4.342, 21.32], [6.37, 4.408, 21.439], [9.919, 7.609, 17.896], [8.769, 9.543, 22.956], [1.181, 8.38, 22.193], [0.91, 6.153, 18.11], [4.882, 8.078, 17.791], [3.626, 0.892, 19.23], [8.867, 4.113, 19.236], [8.03, 7.644, 22.517], [2.675, 1.483, 17.526], [9.178, 2.692, 23.476], [7.918, 9.486, 19.356], [1.504, 2.768, 23.528], [1.606, 6.193, 23.407], [1.159, 0.776, 21.988], [2.449, 7.257, 17.643], [8.456, 7.415, 19.277], [8.445, 0.379, 14.228], [2.138, 4.467, 18.018], [10.266, 9.872, 21.394], [3.909, 7.812, 21.444], [10.044, 4.154, 17.581], [6.032, 2.591, 17.605], [6.193, 0.079, 23.734], [5.818, 6.301, 17.454], [4.959, 4.34, 17.514], [4.715, 6.09, 19.466], [2.439, 2.546, 19.774], [3.398, 7.895, 19.331], [9.052, 6.837, 16.156], [10.302, 1.371, 17.22], [7.941, 4.336, 22.841], [2.632, 9.706, 19.238], [6.472, 0.961, 21.429], [1.824, 6.65, 20.02], [7.564, 5.485, 18.406], [6.703, 2.774, 23.324], [9.334, 6.068, 22.853], [3.859, 0.963, 21.48], [4.06, 6.05, 23.365], [9.143, 0.751, 18.671], [2.734, 1.158, 23.127], [10.252, 2.457, 19.631], [5.279, 0.74, 17.731], [2.915, 5.474, 15.366], [9.566, 8.958, 11.873], [7.34, 7.75, 17.466], [5.036, 2.673, 19.562], [6.257, 4.523, 14.684], [5.714, 6.363, 15.422], [6.354, 9.664, 15.033], [6.49, 0.352, 13.441], [1.463, 9.638, 16.632], [9.854, 5.024, 12.897], [6.653, 7.741, 14.006], [7.506, 1.953, 12.541], [8.782, 3.564, 16.061]]}, "structure_after_r2SCAN": {"cell_angstrom": [10.5, 10.5, 29.0], "elements": "O O O Si O O O Si Si Si O O O O Si O O O O O O O O O O Si Si O O O Si Si O Si O O Si O O O Si Si Si O Si O O Si O O O O O O O O Si O Si O O Si Si O Si O Si Si O Si O O O Hf O O Hf O O Hf O O O Hf O O Hf Hf Hf O O Hf Hf O O O Hf Hf O O O O O O O Hf O Hf Hf Hf O O O O O O O Hf O O Hf O O Hf O Hf O O O Hf Hf O Hf O O O O O O O O Hf Hf O O Rb Rb O O Mg O O Mg Rb Rb Mg O Mg", "tags": "10011101101011011000001010011010111000100000101001110010001011000011011122122111111212222111221121222212211112121222111122112111111121211222212111111111111111", "positions_angstrom": [[7.765, 10.631, 16.765], [8.244, 7.063, 5.266], [1.873, 1.411, 7.086], [3.416, 4.053, 12.328], [2.837, 5.578, 12.551], [2.429, 6.285, 10.222], [1.326, 9.439, 7.355], [6.973, 6.154, 11.053], [9.905, 2.798, 9.655], [7.905, 9.722, 8.562], [8.507, 2.332, 10.336], [9.821, 8.393, 6.544], [6.355, 9.288, 12.417], [10.333, 1.232, 12.57], [4.308, 3.884, 6.475], [8.254, 8.432, 14.926], [5.944, 2.717, 10.027], [9.495, 9.501, 8.891], [7.973, 9.884, 5.351], [5.726, 4.216, 5.751], [7.394, 2.097, 5.619], [3.8, 10.243, 7.58], [2.143, 2.973, 12.614], [7.485, 3.846, 7.668], [7.524, 5.931, 9.511], [7.238, 3.66, 6.055], [0.405, 1.994, 6.835], [0.712, 2.443, 10.535], [7.601, 6.813, 12.353], [1.698, 5.361, 7.822], [3.0, 9.681, 11.118], [2.68, 9.256, 8.202], [3.752, 3.89, 10.719], [7.655, 9.903, 15.346], [7.023, 4.5, 11.5], [7.784, 0.582, 7.681], [1.443, 4.853, 6.291], [3.001, 4.612, 5.78], [4.654, 3.854, 13.299], [8.394, 4.509, 5.276], [8.338, 4.94, 8.526], [3.43, 1.327, 7.475], [1.965, 6.646, 8.761], [0.536, 7.417, 8.818], [5.911, 8.926, 10.92], [4.382, 4.26, 8.079], [9.575, 4.364, 9.444], [0.031, 8.687, 7.947], [7.431, 8.528, 7.523], [2.269, 0.468, 11.844], [2.211, 9.621, 9.711], [4.566, 9.845, 10.694], [0.649, 3.451, 6.198], [0.347, 5.81, 5.488], [7.04, 9.589, 9.904], [4.195, 2.248, 6.388], [9.213, 5.822, 5.803], [9.158, 5.789, 7.43], [7.169, 2.932, 11.069], [9.852, 1.128, 5.955], [2.988, 8.286, 11.943], [1.271, 1.782, 11.922], [8.248, 0.815, 6.127], [3.086, 7.684, 8.142], [8.273, 8.459, 6.108], [10.147, 2.132, 8.23], [2.154, 6.842, 11.734], [4.493, 3.267, 9.441], [3.798, 1.894, 8.947], [8.935, 1.679, 13.36], [0.682, 7.141, 12.115], [5.765, 7.296, 10.695], [8.823, 1.35, 21.148], [4.899, 10.187, 21.849], [6.543, 2.956, 15.582], [3.625, 3.044, 23.046], [5.098, 6.507, 21.536], [4.756, 9.9, 19.6], [9.154, 8.265, 20.726], [3.394, 4.53, 18.999], [7.952, 5.2, 15.035], [9.31, 2.91, 14.206], [7.384, 2.79, 18.31], [2.519, 8.07, 22.793], [9.554, 6.119, 19.499], [0.731, 4.72, 21.353], [4.992, 2.974, 21.506], [7.452, 1.307, 22.684], [0.061, 6.716, 21.336], [0.036, 6.43, 15.722], [10.11, 10.431, 19.159], [5.852, 9.799, 17.925], [2.278, 4.723, 22.656], [3.08, 10.025, 23.241], [8.576, 4.14, 20.926], [6.838, 7.206, 20.462], [-0.34, 2.918, 21.613], [0.801, 2.955, 17.841], [5.698, 8.456, 22.338], [6.547, 6.295, 23.033], [3.485, 4.627, 21.01], [6.013, 4.693, 21.129], [9.575, 7.828, 17.61], [8.413, 9.828, 22.646], [0.824, 8.665, 21.883], [0.59, 6.442, 17.878], [4.487, 8.369, 17.455], [3.228, 1.16, 18.926], [8.523, 4.437, 18.96], [7.674, 7.929, 22.208], [2.227, 1.709, 17.231], [8.821, 2.977, 23.166], [7.507, 9.835, 19.148], [1.148, 3.053, 23.218], [1.249, 6.478, 23.097], [0.803, 1.061, 21.678], [2.054, 7.604, 17.358], [8.127, 7.8, 18.992], [8.318, 0.364, 14.106], [1.832, 4.753, 17.69], [9.91, 10.157, 21.084], [3.552, 8.097, 21.134], [9.716, 4.515, 17.333], [5.667, 2.835, 17.311], [5.836, 0.364, 23.424], [5.485, 6.598, 17.224], [4.666, 4.605, 17.205], [4.391, 6.369, 19.144], [2.074, 2.838, 19.464], [3.054, 8.216, 19.032], [8.676, 6.712, 16.023], [9.777, 1.849, 16.931], [7.585, 4.621, 22.531], [2.221, 9.988, 18.989], [6.116, 1.246, 21.119], [1.519, 6.9, 19.734], [7.356, 5.825, 17.912], [6.346, 3.06, 23.014], [8.977, 6.353, 22.544], [3.502, 1.248, 21.17], [3.704, 6.335, 23.055], [8.732, 1.08, 18.456], [2.378, 1.443, 22.817], [9.902, 2.789, 19.352], [4.875, 1.014, 17.436], [2.682, 5.976, 15.2], [9.424, 8.974, 11.905], [6.932, 8.088, 17.283], [4.66, 2.936, 19.266], [6.096, 4.605, 14.523], [5.583, 6.533, 15.196], [6.093, 9.844, 14.947], [6.284, 0.493, 13.378], [0.885, 9.903, 16.402], [9.838, 5.151, 12.95], [6.507, 7.831, 13.877], [7.405, 1.974, 12.451], [8.581, 3.427, 15.892]]}, "run_times": ["melt and quench of 2 cells with the learned potential PET-MAD, 64 runs (158 atoms): 4,064 to 5,571 s each on 4 vCPUs (AMD EPYC).", "r²SCAN relaxation, 126 runs (158 atoms): 115 to 1,168 s each on 16 vCPUs (AMD EPYC, Intel Xeon).", "HSE06 single point, 4 runs (158 atoms): 514 to 966 s each on 16 vCPUs (AMD EPYC, Intel Xeon)."]}